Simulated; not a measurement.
{"formula": "LiAuThTe3", "space_group": "Cmcm", "property": "spin–orbit splittings at the band edges", "method": {"name": "r²SCAN with spin–orbit coupling", "program": "dft", "known_error": "In our tests on 11 semiconductors with no atom heavier than tellurium, r²SCAN's split-off energies were typically 5% under the measured ones (in Carrier and Wei, arXiv:cond-mat/0403409), while its gaps are usually too narrow, and its spin splittings have had only one test against measurement (Sakano et al., arXiv:1205.3005)."}, "notes": ["The bands, and so the gap, were made self-consistent with spin–orbit coupling, with no atom moved.", "The crystal has an inversion, which with time reversal keeps every level twofold, so no band's spins are split.", "The remaining notes are on the crystal's structure and ground state.", "Without spin–orbit coupling, a narrow gap in r²SCAN+rVV10 of a compound of Sb, Te, Hg or Tl can be too wide as well as too narrow."], "structure": {"cell": {"a": 4.275, "b": 14.851, "c": 11.358}, "sites": [["Li", "4c", 0, 0.1697, 0.25], ["Au", "4c", 0, 0.5259, 0.25], ["Th", "4a", 0, 0, 0], ["Te", "4c", 0, 0.9058, 0.25], ["Te", "8f", 0, 0.3526, 0.565]], "relaxed_in": "r²SCAN+rVV10", "starting_structure": "a calculated one from the Open Quantum Materials Database"}, "values": {"r²SCAN_gap_without_the_coupling_eV": 0.82, "r²SCAN_gap_with_the_coupling_eV": 0.74, "valence_top_at": "Γ", "conduction_bottom_at": "Γ", "valence_spin_splitting_meV": 0, "valence_spin_splitting_coefficient_α_eV_Å": 0, "conduction_spin_splitting_meV": 0, "conduction_spin_splitting_coefficient_α_eV_Å": 0}, "ground_state": {"method": "r²SCAN+rVV10", "program": "dft", "energy_above_hull_meV_per_atom": 39, "magnetic_order": "none"}, "notes_on_the_results": {"notes": ["Without the coupling, neither edge is a threefold level that lies clear of the other bands, so no split-off energy is given."]}, "run_times": {"this_property": ["r²SCAN single point, 2 runs (12 atoms): 10 s (24 k-points) and 21 s (120 k-points) on 4 vCPUs (Intel Xeon).", "r²SCAN single point with band energies (12 atoms, 80 k-points, bands at 71 k-points): 21 s on 16 vCPUs (Intel Xeon).", "r²SCAN single point with band energies, 2 runs (12 atoms, 80 k-points): 22 s (bands at 6 k-points) and 23 s (bands at 15 k-points) on 4 vCPUs (Intel Xeon).", "r²SCAN+SOC single point with band energies (12 atoms, 40 k-points, with a search for the band edges over many further k-points): 25 s on 16 vCPUs (Intel Xeon).", "Together these used 17 vCPU-minutes."]}}